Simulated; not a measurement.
{"title": "H₂O breaking the Zr–N back bond of (*N)₂ZrF₂, on β-Si₃N₄(0001) with 6.0 NH₂ and 6.0 NH per nm² (after 1 HF)", "sort": "cleavage of a back bond", "process": "chemical etching, by neutral molecules or atoms in a vacuum, with no ions, light or solvent", "equation": "(*N)₂ZrF₂ + H₂O(g) → (*N)ZrF₂(OH) + *NH", "notation": "A star marks an atom that is bound to the rest of the solid, a dot a dangling bond, and (g) one molecule or atom in the gas.", "surface": "β-Si₃N₄(0001) with 6.0 NH₂ and 6.0 NH per nm². Zr took the place of the reacting Si atom. On the reacting Zr atom, F took the place of NH₂. The surface had already been through (*N)₂(*NH)ZrF + HF(g) → (*N)₂ZrF₂···*NH₂. Each earlier step gave the lowest such product that a search found, whatever its barrier. The reacting atom also has a dative bond to *NH, which the step's equation leaves out. The reacting atom also has a dative bond to *NH, which the step's equation leaves out. The reacting atom also has a dative bond to *NH₂, which the step's equation leaves out.", "molecules": ["H₂O, water"], "series": [{"series": "A molecule breaks one of a surface atom's bonds (the proton's relay: none; the surface: β-Si₃N₄(0001) with 6.0 NH₂ and 6.0 NH per nm²; the site: 1; the bond: to *N (a back bond); the atom's end groups: F₂; the atom's bonds to the solid: 2; the earlier steps: 1 × HF; the reacting element: Zr)", "what_changes": "the etchant", "here": "H₂O"}, {"series": "A molecule breaks one of a surface atom's bonds (the etchant: H₂O; the proton's relay: none; the surface: β-Si₃N₄(0001) with 6.0 NH₂ and 6.0 NH per nm²; the site: 1; the bond: to *N (a back bond); the atom's end groups: F₂; the atom's bonds to the solid: 2; the earlier steps: 1 × HF)", "what_changes": "the reacting element", "here": "Zr"}, {"series": "A molecule breaks one of a surface atom's bonds (the etchant: H₂O; the proton's relay: none; the surface: β-Si₃N₄(0001) with 6.0 NH₂ and 6.0 NH per nm²; the site: 1; the atom's end groups at first: F; the reacting element: Zr; the kind of bond: one to the solid; the earlier steps' gas: HF)", "what_changes": "the number of earlier steps on that atom", "here": "1, (*N)₂ZrF₂, bond to *N (a back bond)"}], "method": {"slab": "The slab was cut from the bulk crystal, with five atomic planes. Its lowest layers are held at the bulk's places, and their cut bonds are capped with H. Its top was annealed with the learned potential PET-MAD-S 1.6, and r²SCAN+rVV10 then chose among several forms. For this record DFT relaxed all but the 60 held atoms of the slab's 159 (ZrSi₄₄N₆₈H₄₄F₂), in a periodic cell of 13.16 by 13.16 Å at 120° (1.50 nm²) that is 25 Å high. The cell's sides and the held atoms' places were set beforehand, with our DFT code, another plane-wave PAW code.", "dft": "Plane-wave PAW DFT in VASP 6.6.1, with a cutoff of 500 eV, the Γ point alone, Gaussian smearing of 0.01 eV and a dipole correction. Each gas is one molecule in a box, at the same cutoff. The PAW datasets are VASP's F_GW_new, H_GW, N_GW_new, O_GW_new, Si and Zr_sv_GW, whose projectors are applied in real space on slabs. Structures were converged on r²SCAN+rVV10's own forces, to 0.03 eV/Å unless a doubt says otherwise, by our optimiser, in which a learned potential only chooses the next point. Each energy is then a single point from a fresh start, with its total moment held at a whole number. Where a closed shell on a slab had orbitals that polarise easily, or a narrow gap, a start with opposed moments was tried too, and a triplet if that won, if the gap was narrow or, in r²SCAN+rVV10, if one atom had filled and empty levels close together. A molecule with a small gap was tried at other total moments. Other methods began from r²SCAN+rVV10's moments, and on a slab kept an open shell's total. The lowest state is given, and that search can miss a lower one. The values in HSE06-D3(BJ), rev-vdW-DF2 and RPBE are such single points on r²SCAN+rVV10's structures, and not those methods' own minima or saddles. RPBE has no dispersion term, so can put a state that dispersion binds, as it does a large adsorbed molecule, far too high. Short launches in RPBE start each run, seed its spins, and print the charges of r²SCAN+rVV10's orbitals, which they then hold still. Their energies and forces, of which VASP can warn, aren't used. HSE06's exact exchange is on VASP's coarser grid (PRECFOCK = Fast), which by an estimate puts about 1% of such cases off by 0.02 to 0.05 eV, or over 10% of a small value.", "search": "Paths were searched with the potential PET-MAD (PET-MAD-S 1.6, learned from r²SCAN without spin), with D3(BJ) added. From 2 choices of reacting atoms it relaxed 165 poses with the bonds half made, tried to climb from 17 of them to saddles, and drove the bonds from 16 other starts, and found 15 paths, repeats included. 3 of the lowest paths were then tried in DFT. The record gives one that runs downhill from the gas if there is one, and otherwise the lowest, preferring those without side reactions. Each saddle has a negative curvature in DFT, and was followed down on both sides. A lower path, or another reaction altogether, may exist. Any barrier between the gas and the path's start wasn't searched for in DFT. Beside those counts, a second search from 28 new starts, with another learned potential, offered DFT one further path. The lowest product was also sought by a second search, from new starts. Adsorbed forms were then sought again, by 114 relaxations on PET-MAD, this time also keeping those in which a proton passes to a base. DFT relaxed none of the new forms.", "zero_point_terms": "They are harmonic, from the vibrations of 7 atoms at and around the reacting bonds, with all the others held. DFT's are from central differences of 0.03 Å, which soften the turning of an X–H, so that a free H₂'s or HF's reads up to about 200i cm⁻¹. "}, "known_errors": ["Where 17 saddles from the same search were set against experiments, mostly for small molecules on silicon and metals, r²SCAN+rVV10's energy from the gas was off by 0.38 eV on average (70% of their mean size), and too low in 16. Against seven measured activation energies of eliminations from silanes, halodisilanes and germanes in the gas, r²SCAN+rVV10 with zero-point terms was off by 0.18 eV on average (8%), and missed our mark on the changes between like reactions (0.28 eV off, or about 100% of their mean size). On those molecules ωB97M-V (7%) and CCSD(T) (5%) met our marks. The highest step of one atom's removal didn't predict the measured activation energies of eight whole etches of Si and SiO₂, and missed our mark. Three of those, all by halogens or their atoms, had a stage for which no path to a stable product was found, and the other five were off by 0.8 eV on average (about 80%). These checks, and any counts of repeated searches, are from calculations in our DFT code, another code. The quickest 26 of 28 steps that were searched afresh in both codes had the same sort of outcome, though in one a search found only a part of the path. Their r²SCAN+rVV10 barriers and other energies differed by a mean 0.018 eV (under 2%), and by at most 0.05 eV but for two reaction energies (0.13 and 0.28 eV), whose searches probably found different products. The other 2 weren't compared.", "In a random 44 steps with a whole barrier, a harder search from another seed moved that by a mean 0.04 eV (3%), and lowered no highest saddle by over 0.05 eV, but in two it found only a barrier 0.3 or 0.5 eV (5 or 48%) higher. Of eight with a partial or stray path, it lowered one by 1.05 eV (75% of those barriers' mean). Of 11 with no barrier, it gave a saddle in one. ", "Energies are electronic ones, extrapolated to no smearing, with no zero-point, thermal or entropy terms and no spin–orbit coupling. They hold for this slab and coverage, and the slab's size wasn't varied for this case.", "A lower adsorbed form may still lie nearby. ", "A surface that earlier steps prepared may not be in its lowest form. "], "doubts": ["The crystal's own narrow channels run straight through the slab, to its held back."], "reacting_bonds": {"mechanism_searched": "The reacting Zr atom gains OH, and the N atom from which it parts gains H.", "site_and_mechanism": "directly", "bonds_to_form": ["Zr85–O160", "N79–H161"], "bonds_to_break": ["O160–H161", "Zr85–N79"]}, "outcome": "Two saddles were found on the path.", "values": [{"quantity": "barrier", "definition": "The energy of saddle 1 less that of the adsorbed complex. It's the path's largest rise from a minimum to a later saddle. The path itself starts 0.21 eV above the latter, and no barrier between those two was calculated.", "eV": {"r²SCAN+rVV10": 1.32, "HSE06-D3(BJ)": 1.38, "rev-vdW-DF2": 1.33, "RPBE": 1.81}, "agreement": "The slab's 3 methods with dispersion span 0.06 eV, or 5% of r²SCAN+rVV10's value.", "zero_point_term_to_add_eV": {"r²SCAN+rVV10": -0.09}}, {"quantity": "saddle's energy from the gas", "definition": "The energy of saddle 1 less that of the reactants apart. It's negative where the saddle lies below the gas's level.", "eV": {"r²SCAN+rVV10": 0.64, "HSE06-D3(BJ)": 0.77, "rev-vdW-DF2": 0.74, "RPBE": 1.59}, "agreement": "The slab's 3 methods with dispersion agree on the sign, and span 0.13 eV, or 20% of r²SCAN+rVV10's value. RPBE, without dispersion, has the same sign as r²SCAN+rVV10.", "zero_point_term_to_add_eV": {"r²SCAN+rVV10": 0.0}}, {"quantity": "reverse barrier", "definition": "The energy of saddle 1 less that of the path's end. It's the largest such rise on the way back from the path's end.", "eV": {"r²SCAN+rVV10": 1.34, "HSE06-D3(BJ)": 1.34, "rev-vdW-DF2": 1.37, "RPBE": 2.07}, "agreement": "The slab's 3 methods with dispersion span 0.03 eV, or 2% of r²SCAN+rVV10's value.", "zero_point_term_to_add_eV": {"r²SCAN+rVV10": -0.08}}, {"quantity": "adsorption energy", "definition": "The energy of the adsorbed complex less that of the reactants apart. It's negative where the gas binds, before it reacts. Only places near the reacting sites were searched.", "eV": {"r²SCAN+rVV10": -0.68, "HSE06-D3(BJ)": -0.61, "rev-vdW-DF2": -0.58, "RPBE": -0.22}, "agreement": "The slab's 3 methods with dispersion agree on the sign, and span 0.10 eV, or 15% of r²SCAN+rVV10's value. RPBE, without dispersion, has the same sign as r²SCAN+rVV10.", "zero_point_term_to_add_eV": {"r²SCAN+rVV10": 0.09}}, {"quantity": "reaction energy", "definition": "The energy of the path's end less that of the reactants apart. It's negative where the step releases energy. The product is the minimum in which this path ends, and may not be the lowest.", "eV": {"r²SCAN+rVV10": -0.7, "HSE06-D3(BJ)": -0.57, "rev-vdW-DF2": -0.63, "RPBE": -0.48}, "agreement": "The slab's 3 methods with dispersion agree on the sign, and span 0.13 eV, or 19% of r²SCAN+rVV10's value. RPBE, without dispersion, has the same sign as r²SCAN+rVV10.", "zero_point_term_to_add_eV": {"r²SCAN+rVV10": 0.09}}, {"quantity": "reaction energy to the lowest product found", "definition": "The same equation's energy, to the lowest product of a separate search over sites and conformers, which a learned potential proposed and DFT relaxed. No path to that product was calculated. This case's series take this value. Its route or site: directly. In it N79 is bonded to H161, Si43 and Si67; Zr85 is bonded to O160, F157, F158, N94, N148 and N99; O160 is bonded to H162 and Zr85; H161 is bonded to N79. The lowest product also has Zr85–N148 formed, and Zr85–N100 and Zr85–N103 parted, which its energy includes.", "eV": {"r²SCAN+rVV10": -0.95, "HSE06-D3(BJ)": -0.83, "rev-vdW-DF2": -0.88, "RPBE": -0.63}, "agreement": "The slab's 3 methods with dispersion agree on the sign, and span 0.12 eV, or 13% of r²SCAN+rVV10's value. RPBE, without dispersion, has the same sign as r²SCAN+rVV10."}], "rate_constants": {"about": "log₁₀ of rates in s⁻¹ over one saddle at one site, by harmonic transition-state theory. Each takes its method's energies, and r²SCAN+rVV10's quantum vibrations of the atoms that the zero-point terms cover, with those under 50 cm⁻¹ raised to that. The spread is that of the methods with dispersion. It isn't the whole error, since tunnelling, other paths, anharmonic motion and the other atoms' entropy are left out. None is given where a barrier is too low for the theory, or from a molecule that the method binds by under 3kT. They haven't been checked against measurements, and aren't rates of growth or etching.", "tables": [{"of": "From the gas over saddle 1. It's for a free site and an ideal gas at 1 Torr, and holds while adsorbed molecules mostly desorb again. None is given where they would mostly fill the site.", "rates": [{"celsius": 25, "log10_per_second": {"r²SCAN+rVV10": null, "HSE06-D3(BJ)": -11.0, "rev-vdW-DF2": -10.5, "RPBE": -24.8}}, {"celsius": 250, "log10_per_second": {"r²SCAN+rVV10": -4.4, "HSE06-D3(BJ)": -5.7, "rev-vdW-DF2": -5.4, "RPBE": -13.5}, "spread_in_decades": 1.3}, {"celsius": 600, "log10_per_second": {"r²SCAN+rVV10": -1.9, "HSE06-D3(BJ)": -2.7, "rev-vdW-DF2": -2.5, "RPBE": -7.4}, "spread_in_decades": 0.8}]}, {"of": "From the adsorbed complex over saddle 1. The molecule can desorb instead, so this doesn't rank gases by how readily they react.", "rates": [{"celsius": 25, "log10_per_second": {"r²SCAN+rVV10": -8.9, "HSE06-D3(BJ)": -9.9, "rev-vdW-DF2": -9.0, "RPBE": -17.2}, "spread_in_decades": 1.0}, {"celsius": 250, "log10_per_second": {"r²SCAN+rVV10": -0.1, "HSE06-D3(BJ)": -0.7, "rev-vdW-DF2": -0.2, "RPBE": null}, "spread_in_decades": 0.6}, {"celsius": 600, "log10_per_second": {"r²SCAN+rVV10": 4.5, "HSE06-D3(BJ)": 4.2, "rev-vdW-DF2": 4.5, "RPBE": null}, "spread_in_decades": 0.3}]}, {"of": "Backwards from the path's end over saddle 1.", "rates": [{"celsius": 25, "log10_per_second": {"r²SCAN+rVV10": -8.8, "HSE06-D3(BJ)": -8.9, "rev-vdW-DF2": -9.4, "RPBE": -21.3}, "spread_in_decades": 0.6}, {"celsius": 250, "log10_per_second": {"r²SCAN+rVV10": 0.2, "HSE06-D3(BJ)": 0.2, "rev-vdW-DF2": -0.1, "RPBE": -6.9}, "spread_in_decades": 0.3}, {"celsius": 600, "log10_per_second": {"r²SCAN+rVV10": 5.0, "HSE06-D3(BJ)": 5.0, "rev-vdW-DF2": 4.8, "RPBE": 0.8}, "spread_in_decades": 0.2}]}]}, "states": {"about": "All of these are r²SCAN+rVV10's, unless a key names another method. An atom's number is its place in the cell, and a bonded neighbour is any atom within about 1.3 times the sum of the covalent radii, which at a saddle can be a mere contact. Energies count from the surface before the step, with any arriving gas far away. An imaginary wavenumber is from DFT's curvature along a direction that the optimiser's model gave, so its size is roughly a lower limit. Stiff vibrations are the harmonic ones above 1300 cm⁻¹, of the atoms around the reacting bonds alone. A slab's gap and edges are those of the whole thin slab at its k-points, surface states and underside included, so they aren't the material's own. Where a molecule has no bound empty level, its LUMO is a state of its box. The dipole is the whole cell's, and is positive where its positive end is on top. Bader's charges are from VASP's smooth valence density, in basins that critic2 found, and in tests lay up to 0.23 e from those of our DFT code (about 6% of Si's, and 10% of H's). ", "in_order": [{"state": "the surface before the step", "is": "a minimum", "lengths_Å": {"Zr85–N79": 2.1}, "bonded_neighbours_Å": {"N79": "Si67 1.69, Si43 1.70, Zr85 2.10", "Zr85": "F157 2.00, F158 2.01, N79 2.10, N94 2.12, N99 2.30, N103 2.76, N100 2.79"}, "bader_charges_e": {"N79": -2.15, "Zr85": 2.6}, "gap_eV": {"r²SCAN+rVV10": 3.81, "HSE06-D3(BJ)": 4.49}, "band_edges_from_the_vacuum_eV": {"r²SCAN+rVV10": {"highest_filled": -4.74, "lowest_empty": -0.93}, "HSE06-D3(BJ)": {"highest_filled": -5.35, "lowest_empty": -0.86}}, "dipole_e_Å": 0.34}, {"state": "the arriving gas", "is": "a molecule of H₂O", "lengths_Å": {"O160–H161": 0.96}, "stiff_vibrations_per_cm": [1629, 3778, 3882], "bonded_neighbours_Å": {"O160": "H161 0.96, H162 0.96", "H161": "O160 0.96"}, "bader_charges_e": {"O160": -1.25, "H161": 0.62}, "homo_lumo_gap_eV": {"r²SCAN+rVV10": 7.19, "HSE06-D3(BJ)": 7.95}}, {"state": "the adsorbed complex", "is": "a minimum off the path, the lowest that was found with the gas whole, which may lie at another site", "energy_eV": -0.68, "lengths_Å": {"O160–H161": 0.97, "H161–F158": 1.94, "H162–F157": 1.99}, "stiff_vibrations_per_cm": [1677, 3641, 3712], "bonded_neighbours_Å": {"F157": "Zr85 2.03", "F158": "Zr85 2.04", "O160": "H162 0.97, H161 0.97", "H161": "O160 0.97", "H162": "O160 0.97"}, "bader_charges_e": {"F157": -0.78, "F158": -0.78, "O160": -1.31, "H161": 0.65, "H162": 0.66, "sum over the atoms from the gas": -0.01}, "gap_eV": {"r²SCAN+rVV10": 3.68, "HSE06-D3(BJ)": 4.65}, "dipole_e_Å": 0.11}, {"state": "the path's start", "is": "a minimum", "energy_eV": -0.48, "lengths_Å": {"Zr85–O160": 2.43, "N79–H161": 4.15, "O160–H161": 0.99, "Zr85–N79": 2.18}}, {"state": "saddle 1", "is": "a saddle", "energy_eV": 0.64, "lengths_Å": {"Zr85–O160": 2.19, "N79–H161": 1.33, "O160–H161": 1.25, "Zr85–N79": 2.35}, "angles_deg": {"H161–O160–Zr85": 74, "N79–Zr85–O160": 66, "O160–H161–N79": 150, "Zr85–N79–H161": 67}, "imaginary_wavenumber_per_cm": 1203, "stiff_vibrations_per_cm": [1520, 1629, 3569], "bonded_neighbours_Å": {"N79": "H161 1.33, Si67 1.73, Si43 1.74, Zr85 2.35", "Zr85": "F158 1.98, F157 1.98, N94 2.05, N79 2.35, N99 2.36, N100 2.76, O160 2.19, H161 2.21", "O160": "H162 0.97, H161 1.25, Zr85 2.19", "H161": "O160 1.25, N79 1.33, Zr85 2.21"}, "bader_charges_e": {"N79": -2.12, "Zr85": 2.62, "O160": -1.3, "H161": 0.53, "sum over the atoms from the gas": -0.14}, "gap_eV": {"r²SCAN+rVV10": 4.07, "HSE06-D3(BJ)": 4.58}, "dipole_e_Å": 0.22, "other_bonds_since_the_reactants": "Zr85–N103 parted"}, {"state": "intermediate 1", "is": "a minimum", "energy_eV": -0.23, "lengths_Å": {"Zr85–O160": 2.07, "N79–H161": 1.03, "O160–H161": 3.15, "Zr85–N79": 2.52}}, {"state": "saddle 2", "is": "a saddle", "energy_eV": 0.1, "lengths_Å": {"Zr85–O160": 2.03, "N79–H161": 1.01, "O160–H161": 3.83, "Zr85–N79": 3.35}, "angles_deg": {"H161–O160–Zr85": 43, "N79–Zr85–O160": 120, "O160–H161–N79": 147, "Zr85–N79–H161": 45}, "stiff_vibrations_per_cm": [3482, 3842], "bonded_neighbours_Å": {"N79": "H161 1.01, Si43 1.71, Si67 1.71", "Zr85": "F157 1.94, F158 1.96, O160 2.03, N94 2.08, N99 2.40", "O160": "H162 0.96, Zr85 2.03", "H161": "N79 1.01"}, "bader_charges_e": {"N79": -2.0, "Zr85": 2.64, "O160": -1.32, "H161": 0.44, "sum over the atoms from the gas": -0.24}, "gap_eV": {"r²SCAN+rVV10": 3.84, "HSE06-D3(BJ)": 4.49}, "dipole_e_Å": 0.32, "other_bonds_since_the_reactants": "Zr85–N100 and Zr85–N103 parted"}, {"state": "the path's end", "is": "a minimum", "energy_eV": -0.7, "lengths_Å": {"Zr85–O160": 1.99, "N79–H161": 1.02, "O160–H161": 4.62, "Zr85–N79": 3.91}, "stiff_vibrations_per_cm": [3391, 3867], "bonded_neighbours_Å": {"N79": "H161 1.02, Si43 1.69, Si67 1.70", "Zr85": "F158 1.96, F157 1.96, O160 1.99, N94 2.13, N148 2.41, N99 2.48", "O160": "H162 0.96, Zr85 1.99", "H161": "N79 1.02"}, "bader_charges_e": {"N79": -2.04, "Zr85": 2.66, "O160": -1.3, "H161": 0.48, "sum over the atoms from the gas": -0.19}, "gap_eV": {"r²SCAN+rVV10": 3.98, "HSE06-D3(BJ)": 4.52}, "dipole_e_Å": 0.13, "other_bonds_since_the_reactants": "Zr85–N148 formed, and Zr85–N100 and Zr85–N103 parted"}]}, "structures": {"about": "Positions in Å of the reacting groups and the atoms that hold them, with the vacuum along +z. The minima and saddles are r²SCAN+rVV10's. The slab is periodic in its plane, so two bonded atoms may be printed a cell apart.", "the path's start": "Si43 1.52 2.18 10.14; Si67 2.67 -0.21 11.50; N79 1.96 1.32 11.53; Zr85 1.90 1.86 13.64; N94 2.23 3.87 13.21; N99 -0.28 2.43 13.07; N100 4.45 2.42 12.92; N148 0.16 5.08 14.42; F157 3.23 0.92 14.80; F158 1.21 2.65 15.43; O160 0.52 0.35 14.94; H161 0.65 -0.63 14.96; H162 0.83 0.76 15.77", "saddle 1": "Si43 1.49 2.17 10.15; Si67 2.71 -0.27 11.51; N79 1.81 1.20 11.57; Zr85 1.80 2.02 13.78; N94 2.23 3.96 13.29; N99 -0.33 2.71 13.04; N100 4.39 2.42 12.91; N148 0.21 5.28 14.49; F157 3.07 0.91 14.82; F158 0.88 2.48 15.46; O160 0.31 0.44 13.41; H161 0.81 0.70 12.29; H162 0.82 -0.35 13.63", "saddle 2": "Si43 1.51 2.22 10.10; Si67 2.68 -0.23 11.54; N79 1.93 1.30 11.48; Zr85 1.54 2.43 14.62; N94 2.22 3.87 13.28; N99 -0.33 2.42 13.11; N100 4.59 2.47 12.93; N148 0.17 5.07 14.43; F157 2.92 1.07 14.80; F158 2.11 3.50 16.15; O160 0.03 1.72 15.78; H161 1.16 1.33 12.14; H162 0.06 1.90 16.72", "the path's end": "Si43 1.51 2.22 10.09; Si67 2.67 -0.21 11.55; N79 2.00 1.35 11.46; Zr85 1.24 2.96 14.94; N94 2.22 3.88 13.29; N99 -0.22 2.25 13.06; N100 4.52 2.43 12.93; N148 0.22 5.09 14.45; F157 2.24 1.29 14.81; F158 2.28 3.91 16.29; O160 -0.38 2.52 16.01; H161 2.22 2.00 12.22; H162 -1.28 2.84 16.11"}, "run_times": ["r²SCAN+rVV10 relaxation in VASP, with the learned potential PET-MAD choosing the steps (157 atoms): 1,132 s on 16 vCPUs (AMD EPYC).", "r²SCAN+rVV10 single point in VASP, after a rough start in RPBE, 18 runs (157 to 162 atoms): 239 to 484 s each on 32 vCPUs (AMD EPYC, Intel Xeon).", "search for the lowest product with the learned potential PET-MAD and D3(BJ), 4 runs (159 to 162 atoms): 600 to 1,326 s each on 16 vCPUs (AMD EPYC).", "r²SCAN+rVV10 relaxation in VASP, with the learned potential PET-MAD choosing the steps, 12 runs (157 to 162 atoms): 334 to 2,880 s each on 32 vCPUs (AMD EPYC, Intel Xeon).", "r²SCAN+rVV10 relaxation of a molecule in VASP, with the learned potential PET-MAD choosing the steps, 2 runs (2 to 3 atoms): 79 to 112 s each on 8 vCPUs (AMD EPYC).", "r²SCAN+rVV10 single point of a molecule in VASP, after a rough start in RPBE, 2 runs (2 to 3 atoms): 91 to 94 s each on 8 vCPUs (AMD EPYC).", "relaxations with the learned potential PET-MAD and D3(BJ) (159 atoms): 790 s on 8 vCPUs (AMD EPYC).", "search for the step's paths with the learned potential PET-MAD and D3(BJ) (162 atoms): 7,325 s on 16 vCPUs (AMD EPYC).", "starts for a second search with the learned potential PET-MAD and D3(BJ) (162 atoms): 455 s on 8 vCPUs (AMD EPYC).", "searches for saddles and their ends with a learned potential, and not DFT (162 atoms): 84 s on one shared H100.", "single points on a second search's paths with the learned potential PET-MAD and D3(BJ) (162 atoms): 194 s on 4 vCPUs (AMD EPYC).", "r²SCAN+rVV10 search for saddles and their ends in VASP, with the learned potential PET-MAD choosing the steps (162 atoms): 8,523 s on 32 vCPUs (AMD EPYC).", "first guesses at the step's saddles with the learned potential PET-MAD and D3(BJ) (162 atoms): 573 s on 16 vCPUs (AMD EPYC).", "relaxations with a learned potential, and not DFT (162 atoms): 48 s on one shared H100.", "checks of the proposed structures with the learned potential PET-MAD and D3(BJ) (162 atoms): 32 s on 8 vCPUs (AMD EPYC).", "rev-vdW-DF2 single point in VASP, after a rough start in RPBE, 6 runs (159 to 162 atoms): 201 to 414 s each on 16 vCPUs (AMD EPYC, Intel Xeon).", "RPBE single point in VASP, after a rough start in RPBE, 6 runs (159 to 162 atoms): 190 to 305 s each on 16 vCPUs (AMD EPYC, Intel Xeon).", "HSE06-D3(BJ) single point in VASP, after a rough start in RPBE, 6 runs (159 to 162 atoms): 499 to 690 s each on 32 vCPUs (AMD EPYC, Intel Xeon).", "rev-vdW-DF2 single point of a molecule in VASP, after a rough start in RPBE (3 atoms): 38 s on 8 vCPUs (Intel Xeon).", "RPBE single point of a molecule in VASP, after a rough start in RPBE (3 atoms): 19 s on 8 vCPUs (Intel Xeon).", "HSE06-D3(BJ) single point of a molecule in VASP, after a rough start in RPBE (3 atoms): 25 s on 8 vCPUs (Intel Xeon).", "r²SCAN+rVV10 force constants by finite differences in VASP, 5 runs (159 to 162 atoms): 2,327 to 4,154 s each on 32 vCPUs (AMD EPYC, Intel Xeon).", "r²SCAN+rVV10 force constants by finite differences in VASP (3 atoms): 425 s on 8 vCPUs (Intel Xeon).", "search for adsorbed complexes with the learned potential PET-MAD and D3(BJ) (162 atoms): 870 s on 16 vCPUs (Intel Xeon)."]}